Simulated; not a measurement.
{"formula": "Ca2Ni3AlAs4", "space_group": "P-4m2", "property": "plasma frequency and Fermi velocity", "method": {"name": "r²SCAN", "program": "The DFT code and BoltzTraP2 26.3.1", "known_error": "In our tests on 28 metals, its plasma frequencies missed the measured ones by 13% in the median and were mostly too high, most of all in the magnets Fe and FeSn, at 1.7 and 2.6 times the measured."}, "notes": ["BoltzTraP2 interpolated the bands from 5244 irreducible k-points. The sums over the Fermi surface are at 300 K, without spin–orbit coupling. The plasma frequency is Drude's, unscreened. All electrons are taken to have one mean free path λ, which isn't calculated. Correlations that make electrons heavier are left out."], "values": {"plasma_frequency_eV": 3.3, "rms_fermi_velocity_1e5_m_per_s": 3.85, "resistivity_times_mean_free_path_1e-16_ohm_m2": 19.6, "lowest_plasma_frequency_eV": 2.07, "highest_plasma_frequency_eV": 3.77, "resistivity_times_mean_free_path_along_best_axis_1e-16_ohm_m2": 15.9, "resistivity_times_mean_free_path_along_worst_axis_1e-16_ohm_m2": 37.5}, "structure": {"cell": {"a": 4.085, "c": 10.108}, "sites": [["Ca", "2g", 0, 0.5, 0.2645], ["Ni", "1a", 0, 0, 0], ["Ni", "2g", 0, 0.5, 0.6192], ["Al", "1b", 0.5, 0.5, 0], ["As", "1c", 0.5, 0.5, 0.5], ["As", "1d", 0, 0, 0.5], ["As", "2g", 0, 0.5, 0.8532]], "relaxed_in": "r²SCAN", "starting_structure": "a calculated one from the Alexandria database"}, "ground_state": {"method": "r²SCAN", "program": "dft", "energy_above_hull_meV_per_atom": 101, "magnetic_order": "none"}, "notes_on_the_results": {"notes": ["The plasma frequency is 3.77 eV in the ab plane and 2.07 along c, with a root mean square of 3.30. On their own k-mesh, these sums have 0.48 states per eV and atom at the Fermi level.", "The resistivity times λ is 15.9 × 10⁻¹⁶ Ω m² in the ab plane and 37.5 along c, with a harmonic mean of 19.6."]}, "run_times": {"this_property": ["r²SCAN single point with band energies (10 atoms, 256 k-points, bands at 56 k-points): 44 s on 4 vCPUs (Intel Xeon).", "r²SCAN single point with band energies, 14 runs (10 atoms, 256 k-points): from 10 s (bands at 315 k-points) to 60 s (bands at 995 k-points) on 16 vCPUs, summing to 7.4 min.", "BoltzTraP2, band interpolation and Boltzmann transport, 5 runs (10 atoms, 6 bands): from 4 s (56 irreducible k-points) to 39 s (1,989 irreducible k-points) on 4 vCPUs (AMD EPYC), summing to 64 s.", "BoltzTraP2, band interpolation and Boltzmann transport (10 atoms, 6 bands, 5,244 irreducible k-points): 2.3 min on 32 vCPUs (AMD EPYC).", "Together these used 3.3 vCPU-hours."]}}